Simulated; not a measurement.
{"formula": "Co2TaGa", "space_group": "P6_3/mmc", "property": "electric field gradients and quadrupole couplings", "method": {"name": "r²SCAN", "program": "dft", "known_error": "In our tests on 74 crystals, none a known magnet or with a U, 83 quadrupole couplings lay typically 10% from the measured ones, but small ones can be far off, and in four salts with nearly degenerate d orbitals Fe's Mössbauer splittings were mostly 1.6 to 3 times too large."}, "notes": ["The gradients are for atoms at rest. Vzz is the tensor's principal value of largest size. A coupling is the size of eQVzz/h, for the isotope's tabulated quadrupole moment Q (Stone, IAEA, INDC(NDS)-0833, 2021).", "Spin–orbit coupling is left out, which can move the gradients at and beside Ta. In our tests it moved some heavy elements' by next to nothing, and Bi's in Bi₂Se₃ by over half.", "The gradients are those of the magnetic state, whose order, uneven filling of the orbitals or slight distortion can give a site a gradient or an asymmetry that the structure's symmetry forbids. Where it makes a site's atoms differ, the largest is given. An NQR line leaves out the hyperfine field of that order, which would split it.", "The remaining notes are on the crystal's structure and ground state.", "r²SCAN puts the magnetic metals Cr, Fe and Co too low in energy beside many of their compounds, so one that has been made can seem unstable, most of all where that element is among its competing phases.", "r²SCAN can give a metal moments that are too large, or that the real one lacks, and can choose the wrong order."], "caution": "Some of these results are doubtful; see the notes after them.", "structure": {"cell": {"a": 4.033, "c": 7.662}, "sites": [["Co", "4f", "1/3", "2/3", 0.5974], ["Ta", "2c", "1/3", "2/3", 0.25], ["Ga", "2a", 0, 0, 0]], "relaxed_in": "r²SCAN", "starting_structure": "a calculated one from the Open Quantum Materials Database"}, "values": {"sites": {"Co": {"Vzz_1e21_V_per_m2": -2.72, "asymmetry": 0.31, "isotope": "59Co", "quadrupole_coupling_size_MHz": 27.6, "highest_NQR_line_MHz": 5.85}, "Ta": {"Vzz_1e21_V_per_m2": -13.9, "asymmetry": 0.13, "isotope": "181Ta", "quadrupole_coupling_size_MHz": 1062, "highest_NQR_line_MHz": 227}, "Ga": {"Vzz_1e21_V_per_m2": 10.1, "asymmetry": 0.16, "Vzz_axis": "along c", "isotope": "69Ga", "quadrupole_coupling_size_MHz": 41.7, "highest_NQR_line_MHz": 20.9}}}, "ground_state": {"method": "r²SCAN", "program": "dft", "energy_above_hull_meV_per_atom": 137, "magnetic_order": "antiferromagnetic"}, "notes_on_the_results": {"notes": ["By Löwdin's projections, Ga's p orbital along the axis of Vzz holds 0.82 electrons, and the two across it 0.98 each on average. These counts move charge from anions to cations, so they compare only between sites with like neighbours, and to about 0.03 electron. In our tests an imbalance of under 0.2 electron followed the gradient poorly.", "At Co and Ta, a coarser mesh of k-points may change the gradient by up to a quarter, or by 0.04 × 10²¹ V/m² where it is small.", "The remaining notes are on the crystal's structure and ground state.", "The crystal lies 137 meV per atom above another structure of this formula, a measured one (COD 1524886) in space group Fm-3m.", "In its magnetic order, a distortion strains the crystal by up to 0.6%, which is averaged out in the structure that is given."]}, "run_times": {"this_property": ["r²SCAN single point with electric field gradients, 2 runs (16 atoms, spin-polarised): 39 s (450 k-points) and 82 s (896 k-points) on 16 vCPUs (Intel Xeon).", "r²SCAN single point (16 atoms, 450 k-points, spin-polarised): 58 s on 16 vCPUs (Intel Xeon).", "Together these used 48 vCPU-minutes."]}}